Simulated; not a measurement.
{"formula": "Fe2TiSn", "space_group": "Fm-3m", "property": "pair of antisites", "of": {"defect": "Fe and Ti on each other's sites", "charge": 0}, "method": {"name": "r²SCAN supercell, relaxed in a fixed cell", "program": "dft", "known_error": "It wasn't checked against measurement; in our tests larger cells changed it by up to 0.52 eV, and may change it by more where the two atoms aren't neighbours or leave their sites."}, "notes": ["Two nearby atoms of unlike elements, from among Fe, Sn and Ti, were exchanged in an antiferromagnetic supercell of 64 atoms that repeats every 10.6 Å, and all atoms were relaxed in the fixed cell.", "The values leave out spin–orbit coupling.", "The remaining notes are on the crystal's structure and ground state.", "r²SCAN puts the magnetic metals Cr, Fe and Co too low in energy beside many of their compounds, so one that has been made can seem unstable, most of all where that element is among its competing phases.", "r²SCAN can give a metal moments that are too large, or that the real one lacks, and can choose the wrong order."], "caution": "The crystal's structure or ground state is in some doubt; see the notes after the results.", "structure": {"cell": {"a": 6.133}, "sites": [["Fe", "8c", 0.25, 0.25, 0.25], ["Ti", "4a", 0, 0, 0], ["Sn", "4b", 0.5, 0.5, 0.5]], "relaxed_in": "r²SCAN", "starting_structure": "a measured one from the Crystallography Open Database"}, "values": {"energy_to_exchange_two_nearby_atoms_eV": 0.89}, "ground_state": {"method": "r²SCAN", "program": "dft", "energy_above_hull_meV_per_atom": 69, "magnetic_order": "antiferromagnetic"}, "notes_on_the_results": {"notes": ["The cheapest pair is Fe–Ti (2.66 Å), whose exchange takes 0.89 eV.", "The mean distance to the atoms that were nearest to each site goes from 2.66 to 2.73 Å with Ti on Fe's site (1 Fe, 3 Ti and 4 Sn, which end at 2.53 to 2.82 Å) and from 2.66 to 2.57 Å with Fe on Ti's site (1 Ti and 7 Fe, which end at 2.46 to 2.70 Å).", "The exchanged atoms' moments: Ti +0.8 μB, against +0.0 on its own site; Fe −2.6 μB, against −2.2 on its own site. Each is counted in a sphere whose size follows the atom's shortest bond, so part of a change can come from that. It has a net moment of 1.59 μB.", "A learned potential (PET-OMat) gave DFT its first guesses, and found no other low minimum by pushing the atoms around this pair, leaving aside any in which it goes back. Also relaxed: Sn–Ti (3.08 Å), 0.73 eV higher; Sn–Ti (3.03 Å), 0.87 eV higher. That comparison is only on the relaxation's coarser k-points. A further pair was relaxed only with that potential, which can't rule out Fe–Sn (2.66 Å).", "The remaining notes are on the crystal's structure and ground state.", "In its magnetic order, a distortion strains the crystal by up to 1.1%, which is averaged out in the structure that is given."]}, "run_times": {"this_property": ["The learned potential PET-OMat, relaxations of a supercell with an antisite pair (64 atoms, 4 defect positions): 19 s on 16 vCPUs (Intel Xeon).", "r²SCAN relaxation in a fixed cell, 4 runs (64 atoms, 3×3×3 k-mesh, spin-polarised): from 3.2 min (4 steps) to 5.3 min (5 steps) on 16 vCPUs (Intel Xeon), summing to 17 min.", "r²SCAN single point, 8 runs (spin-polarised): from 30 s (8 atoms, 1,536 k-points) to 13 min (64 atoms, 192 k-points) on 16 vCPUs (Intel Xeon), summing to 32 min.", "r²SCAN single point (8 atoms, 216 k-points, spin-polarised): 20 s on 4 vCPUs (Intel Xeon).", "Together these used 13 vCPU-hours.", "Its runs, timed or not, include those on the perfect crystal."]}}